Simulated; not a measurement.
{"formula": "La3Mg4Rh4", "space_group": "Immm", "property": "plasma frequency and Fermi velocity", "method": {"name": "r²SCAN", "program": "The DFT code and BoltzTraP2 26.3.1", "known_error": "In our tests on 28 metals, its plasma frequencies missed the measured ones by 13% in the median and were mostly too high, most of all in the magnets Fe and FeSn, at 1.7 and 2.6 times the measured."}, "notes": ["BoltzTraP2 interpolated the bands from 372 irreducible k-points. The sums over the Fermi surface are at 300 K, without spin–orbit coupling. The plasma frequency is Drude's, unscreened. All electrons are taken to have one mean free path λ, which isn't calculated. Correlations that make electrons heavier are left out."], "values": {"plasma_frequency_eV": 3.31, "rms_fermi_velocity_1e5_m_per_s": 4.61, "resistivity_times_mean_free_path_1e-16_ohm_m2": 22.5, "lowest_plasma_frequency_eV": 2.78, "highest_plasma_frequency_eV": 3.61, "resistivity_times_mean_free_path_along_best_axis_1e-16_ohm_m2": 19.2, "resistivity_times_mean_free_path_along_worst_axis_1e-16_ohm_m2": 32.5}, "structure": {"cell": {"a": 4.04, "b": 8.011, "c": 14.675}, "sites": [["La", "2a", 0, 0, 0], ["La", "4j", 0.5, 0, 0.3852], ["Mg", "8l", 0, 0.3128, 0.324], ["Rh", "4h", 0, 0.199, 0.5], ["Rh", "4i", 0, 0, 0.2386]], "relaxed_in": "r²SCAN", "starting_structure": "a calculated one from the Alexandria database"}, "ground_state": {"method": "r²SCAN", "program": "dft", "energy_above_hull_meV_per_atom": 43, "magnetic_order": "none"}, "notes_on_the_results": {"notes": ["The plasma frequency is 3.61 eV along a, 3.48 along b and 2.78 along c, with a root mean square of 3.31. On their own k-mesh, these sums have 0.43 states per eV and atom at the Fermi level.", "The resistivity times λ is 19.2 × 10⁻¹⁶ Ω m² along a, 19.9 along b and 32.5 along c, with a harmonic mean of 22.5."]}, "run_times": {"this_property": ["r²SCAN single point with band energies, 5 runs (11 atoms, 192 k-points): from 10 s (bands at 60 k-points) to 25 s (bands at 320 k-points) on 16 vCPUs (AMD EPYC), summing to 89 s.", "BoltzTraP2, band interpolation and Boltzmann transport, 3 runs (11 atoms): from 3 s (7 bands, 60 irreducible k-points) to 5 s (8 bands, 372 irreducible k-points) on 4 vCPUs (AMD EPYC), summing to 12 s.", "Together these used 25 vCPU-minutes."]}}